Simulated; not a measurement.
{"formula": "ZrMn6GaSn5", "space_group": "P-6m2", "property": "magnetic ground state among collinear orders", "method": {"name": "r²SCAN", "program": "dft", "known_error": "On metals of V to Ni other than oxides and halides in our tests, it told rightly whether a magnet has a net moment or is an antiferromagnet in 82 of 96, made strong magnets' net moments 14% too large on average, and gave moments to 13 of 22 that have no magnetic order. Its competing phases and elements may have used any of our builds. Put on one zero, their energies agreed within 0.13 meV per atom in nine of ten, but about one magnetic run in fifty ended in another state."}, "notes": ["The moments are spins alone, and a site's is that within a sphere whose radius is about 0.4 of its atom's shortest bond.", "A label such as Sn1 counts that element's sites, in the structure's order.", "The values with spin–orbit coupling rest on a further run, with no atom moved and the spins started along c. All the others leave it out.", "r²SCAN puts grey tin, the reference for Sn, about 0.1 eV per atom too far below white tin, the metal (against the real difference in Mehl et al., arXiv:2010.07168). So a metal's formation energy can be about 0.1 eV too high for each Sn atom, as our fit to measured intermetallics also finds, with a wide scatter. That changes its energy above the hull only where elemental Sn is a competing phase.", "Plain r²SCAN's moments in the antiferromagnetic metals that we tested were about right where the measured ones are large, but 1 to 2 μB too high where those are about 2 μB or less. Plain r²SCAN also gives moments, small or large, to many metals that have no magnetic order.", "r²SCAN's large moments on Mn made several metals' volumes over 5% too large in our tests."], "caution": "Some of these results are doubtful; see the notes after them.", "values": {"magnetic_order": "antiferromagnetic", "kind_of_order_is_decided_in_this_method": true, "net_moment_μB_per_formula_unit": 0.0, "site_moments_μB": {"Mn": [3.52, -3.52], "Sn1": [0.1, -0.1], "Sn3": [0.06, -0.06], "Sn4": [0.06, -0.06]}, "with_spin_orbit": {"sizes_of_spin_moments_μB": {"Mn": 3.51}}, "without_it_on_the_same_k_points": {"sizes_of_spin_moments_μB": {"Mn": 3.51}}, "list_of_orders": [{"order": "spins opposed in none of the Mn–Mn pairs at 2.73 Å, none at 2.82 Å, all at 4.29 Å and none at 4.69 Å", "energy_meV_per_magnetic_atom": -9.7}, {"order": "the ground state's order (spins opposed in none of the Mn–Mn pairs at 2.73 Å, 2/3 at 2.82 Å, all at 4.29 Å and none at 4.69 Å)", "energy_meV_per_magnetic_atom": -0.5}, {"order": "parallel spins", "energy_meV_per_magnetic_atom": 0}, {"order": "spins opposed in 2/3 of the Mn–Mn pairs at 2.73 Å, none at 2.82 Å, none at 4.29 Å and none at 4.69 Å", "energy_meV_per_magnetic_atom": 17.5}]}, "structure": {"cell": {"a": 5.506, "c": 8.987}, "sites": [["Zr", "1a", 0, 0, 0], ["Mn", "6n", 0.4966, 0.5034, 0.2395], ["Ga", "1c", "1/3", "2/3", 0], ["Sn", "1d", "1/3", "2/3", 0.5], ["Sn", "1e", "2/3", "1/3", 0], ["Sn", "1f", "2/3", "1/3", 0.5], ["Sn", "2g", 0, 0, 0.3302]], "relaxed_in": "r²SCAN", "starting_structure": "a calculated one from the Materials Project"}, "ground_state": {"method": "r²SCAN", "program": "dft", "energy_above_hull_meV_per_atom": 18}, "notes_on_the_results": {"notes": ["By their coarse meshes of k-points, the list's energies can be several meV off.", "Spins are parallel out to 2.70 Å, and opposed in 2/3 of the Mn–Mn pairs at 2.81 Å.", "This is the lowest state found from 14 collinear starts. The list's distances and energies, per Mn, are from rougher runs with fewer k-points, on the structure relaxed from parallel spins. With the two compared states relaxed and with the full k-points, this state lies 10.8 meV per Mn below parallel spins. The order that is lowest in the list ends 0.5 meV per Mn above this one. The list leaves out further states, from +19.4 up.", "In its magnetic order, a distortion strains the crystal by up to 0.4% and shifts atoms by up to 0.08 Å, which is averaged out in the structure that is given."]}}